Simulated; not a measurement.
{"formula": "BaPd(IO3)4", "space_group": "P1", "property": "Raman spectrum", "method": {"name": "harmonic modes at Γ, from force constants, Born charges and Raman tensors by perturbation theory in r²SCAN, with Placzek's formula for a powder's areas at 532 nm and 300 K, off resonance", "program": "The DFT code, with our own scripts for the modes, their symmetries and their areas", "known_error": "In our tests on 40 insulators, half of 110 measured Raman lines were met within 1.4%, and nine in ten within 7%; the line of largest area was the one that is measured strongest in 8 of 10 crystals (whose spectra we took from memory), and no efficiency was set against a measured one."}, "notes": ["Strongest means of largest area. Widths aren't calculated, and a narrow line may stand taller.", "Only a few kinds of bond are examined in naming a mode's motion, so it may also stretch others.", "Stability away from Γ wasn't calculated.", "The values leave out spin–orbit coupling.", "The remaining notes are on the crystal's structure and ground state.", "In our tests on compounds of Rh, Ir, Pd, Pt or Au with oxygen or a halogen, the gap in r²SCAN was typically 30 to 50% narrower than HSE06's, which may itself be too wide."], "caution": "Some of these results are doubtful; see the notes after them.", "structure": {"cell": {"a": 5.835, "b": 7.374, "c": 8.109, "alpha": 105.35, "beta": 94.36, "gamma": 112.66}, "sites": [["Ba", "1a", 0.0008, 0.0003, 0.0003], ["Pd", "1a", 0.2191, 0.9977, 0.4747], ["I", "1a", 0.3011, 0.6928, 0.6898], ["I", "1a", 0.3075, 0.6432, 0.1739], ["I", "1a", 0.6111, 0.3441, 0.848], ["I", "1a", 0.6823, 0.308, 0.3425], ["O", "1a", 0.0326, 0.3955, 0.0943], ["O", "1a", 0.0801, 0.7809, 0.5928], ["O", "1a", 0.111, 0.7894, 0.2356], ["O", "1a", 0.1692, 0.697, 0.8862], ["O", "1a", 0.2919, 0.2109, 0.7066], ["O", "1a", 0.3401, 0.2131, 0.3528], ["O", "1a", 0.424, 0.6436, 0.3865], ["O", "1a", 0.483, 0.3109, 0.0417], ["O", "1a", 0.5765, 0.9396, 0.774], ["O", "1a", 0.6306, 0.6018, 0.8781], ["O", "1a", 0.688, 0.0639, 0.2283], ["O", "1a", 0.8121, 0.3393, 0.5637]], "relaxed_in": "r²SCAN", "starting_structure": "a measured one from the Crystallography Open Database"}, "values": {"lines_allowed_by_symmetry": 51, "strongest_line_cm-1": 763, "strongest_line_percent_of_area": 10, "strongest_line_efficiency_1e-9_per_cm_per_sr": 420, "total_efficiency_1e-9_per_cm_per_sr": 4300, "lines": [{"frequency_cm-1": 56, "symmetry": "A", "area_percent_of_strongest": 15, "kinetic_energy_and_motion": "I 42%, Ba 36%, O 20%"}, {"frequency_cm-1": 62, "symmetry": "A", "area_percent_of_strongest": 23, "kinetic_energy_and_motion": "I 52%, O 26%, Ba 21%"}, {"frequency_cm-1": 71, "symmetry": "A", "area_percent_of_strongest": 33, "kinetic_energy_and_motion": "O 52%, I 36%"}, {"frequency_cm-1": 77, "symmetry": "A", "area_percent_of_strongest": 52, "kinetic_energy_and_motion": "O 53%, I 30%, Ba 16%"}, {"frequency_cm-1": 80, "symmetry": "A", "area_percent_of_strongest": 19, "kinetic_energy_and_motion": "I 51%, O 38%"}, {"frequency_cm-1": 85, "symmetry": "A", "area_percent_of_strongest": 11, "kinetic_energy_and_motion": "I 54%, O 28%"}, {"frequency_cm-1": 93, "symmetry": "A", "area_percent_of_strongest": 30, "kinetic_energy_and_motion": "I 50%, O 28%, Ba 20%"}, {"frequency_cm-1": 103, "symmetry": "A", "area_percent_of_strongest": 7, "kinetic_energy_and_motion": "Ba 46%, I 31%, O 17%"}, {"frequency_cm-1": 107, "symmetry": "A", "area_percent_of_strongest": 4, "kinetic_energy_and_motion": "I 33%, Ba 32%, O 21%"}, {"frequency_cm-1": 117, "symmetry": "A", "area_percent_of_strongest": 7, "kinetic_energy_and_motion": "I 56%, O 37%"}, {"frequency_cm-1": 123, "symmetry": "A", "area_percent_of_strongest": 4, "kinetic_energy_and_motion": "I 49%, O 38%"}, {"frequency_cm-1": 128, "symmetry": "A", "area_percent_of_strongest": 6, "kinetic_energy_and_motion": "O 44%, I 39%"}, {"frequency_cm-1": 130, "symmetry": "A", "area_percent_of_strongest": 2, "kinetic_energy_and_motion": "I 51%, O 39%"}, {"frequency_cm-1": 135, "symmetry": "A", "area_percent_of_strongest": 8, "kinetic_energy_and_motion": "I 53%, O 24%, Ba 19%"}, {"frequency_cm-1": 147, "symmetry": "A", "area_percent_of_strongest": 4, "kinetic_energy_and_motion": "O 46%, I 32%, Pd 20%"}, {"frequency_cm-1": 161, "symmetry": "A", "area_percent_of_strongest": 14, "kinetic_energy_and_motion": "O 60%, Pd 21%, I 17%"}, {"frequency_cm-1": 165, "symmetry": "A", "area_percent_of_strongest": 7, "kinetic_energy_and_motion": "O 51%, Pd 30%, I 18%"}, {"frequency_cm-1": 170, "symmetry": "A", "area_percent_of_strongest": 21, "kinetic_energy_and_motion": "O 54%, I 24%, Pd 19%"}, {"frequency_cm-1": 180, "symmetry": "A", "area_percent_of_strongest": 8, "kinetic_energy_and_motion": "O 72%"}, {"frequency_cm-1": 192, "symmetry": "A", "area_percent_of_strongest": 4, "kinetic_energy_and_motion": "O 55%, I 34%"}, {"frequency_cm-1": 199, "symmetry": "A", "area_percent_of_strongest": 11, "kinetic_energy_and_motion": "O 75%"}, {"frequency_cm-1": 208, "symmetry": "A", "area_percent_of_strongest": 57, "kinetic_energy_and_motion": "O 88%"}, {"frequency_cm-1": 217, "symmetry": "A", "area_percent_of_strongest": 7, "kinetic_energy_and_motion": "O 88%"}, {"frequency_cm-1": 248, "symmetry": "A", "area_percent_of_strongest": 22, "kinetic_energy_and_motion": "O 90%"}, {"frequency_cm-1": 279, "symmetry": "A", "area_percent_of_strongest": 27, "kinetic_energy_and_motion": "O 85%"}, {"frequency_cm-1": 293, "symmetry": "A", "area_percent_of_strongest": 12, "kinetic_energy_and_motion": "O 79%"}, {"frequency_cm-1": 295, "symmetry": "A", "area_percent_of_strongest": 10, "kinetic_energy_and_motion": "O 84%"}, {"frequency_cm-1": 310, "symmetry": "A", "area_percent_of_strongest": 8, "kinetic_energy_and_motion": "O 91%"}, {"frequency_cm-1": 318, "symmetry": "A", "area_percent_of_strongest": 7, "kinetic_energy_and_motion": "O 92%"}, {"frequency_cm-1": 323, "symmetry": "A", "area_percent_of_strongest": 12, "kinetic_energy_and_motion": "O 92%"}, {"frequency_cm-1": 329, "symmetry": "A", "area_percent_of_strongest": 10, "kinetic_energy_and_motion": "O 90%"}, {"frequency_cm-1": 336, "symmetry": "A", "area_percent_of_strongest": 10, "kinetic_energy_and_motion": "O 88%"}, {"frequency_cm-1": 340, "symmetry": "A", "area_percent_of_strongest": 9, "kinetic_energy_and_motion": "O 82%"}, {"frequency_cm-1": 368, "symmetry": "A", "area_percent_of_strongest": 8, "kinetic_energy_and_motion": "O 91%"}, {"frequency_cm-1": 378, "symmetry": "A", "area_percent_of_strongest": 2, "kinetic_energy_and_motion": "O 91%"}, {"frequency_cm-1": 485, "symmetry": "A", "area_percent_of_strongest": 5, "kinetic_energy_and_motion": "O 94%"}, {"frequency_cm-1": 491, "symmetry": "A", "area_percent_of_strongest": 2, "kinetic_energy_and_motion": "O 83%"}, {"frequency_cm-1": 502, "symmetry": "A", "area_percent_of_strongest": 16, "kinetic_energy_and_motion": "O 93%"}, {"frequency_cm-1": 509, "symmetry": "A", "area_percent_of_strongest": 5, "kinetic_energy_and_motion": "O 79%"}, {"frequency_cm-1": 641, "symmetry": "A", "area_percent_of_strongest": 8, "kinetic_energy_and_motion": "O 89%; stretches I–O"}, {"frequency_cm-1": 652, "symmetry": "A", "area_percent_of_strongest": 16, "kinetic_energy_and_motion": "O 91%; stretches I–O"}, {"frequency_cm-1": 672, "symmetry": "A", "area_percent_of_strongest": 24, "kinetic_energy_and_motion": "O 91%; stretches I–O"}, {"frequency_cm-1": 707, "symmetry": "A", "area_percent_of_strongest": 61, "kinetic_energy_and_motion": "O 90%; stretches I–O"}, {"frequency_cm-1": 716, "symmetry": "A", "area_percent_of_strongest": 78, "kinetic_energy_and_motion": "O 90%; stretches I–O"}, {"frequency_cm-1": 732, "symmetry": "A", "area_percent_of_strongest": 65, "kinetic_energy_and_motion": "O 92%; stretches I–O"}, {"frequency_cm-1": 746, "symmetry": "A", "area_percent_of_strongest": 45, "kinetic_energy_and_motion": "O 89%; stretches I–O"}, {"frequency_cm-1": 763, "symmetry": "A", "area_percent_of_strongest": 100, "kinetic_energy_and_motion": "O 89%; stretches I–O"}, {"frequency_cm-1": 768, "symmetry": "A", "area_percent_of_strongest": 69, "kinetic_energy_and_motion": "O 88%; stretches I–O"}, {"frequency_cm-1": 787, "symmetry": "A", "area_percent_of_strongest": 8, "kinetic_energy_and_motion": "O 90%; stretches I–O"}, {"frequency_cm-1": 795, "symmetry": "A", "area_percent_of_strongest": 9, "kinetic_energy_and_motion": "O 92%; stretches I–O"}, {"frequency_cm-1": 809, "symmetry": "A", "area_percent_of_strongest": 8, "kinetic_energy_and_motion": "O 90%; stretches I–O"}], "optical_modes_by_where_symmetry_allows_them": {"Raman and infrared": "51A"}, "mean_electronic_permittivity": 3.88}, "ground_state": {"method": "r²SCAN", "program": "dft", "energy_above_hull_meV_per_atom": 0, "magnetic_order": "none"}, "notes_on_the_results": {"notes": ["The line at 716 cm⁻¹ is 78% as strong as the strongest, so the calculation's error could make them change places.", "In the vibration at 763 cm⁻¹, with the largest move of an atom taken as 0.1 Å, the first-order changes of length include −0.01 to +0.11 Å for I–O (1.80 to 1.87 Å long, and changing most at 1.81) and −0.07 to 0.00 Å for Ba–O (2.74 to 2.99 Å long, and changing most at 2.74).", "For the three strongest lines, the sites with at least 15% of the kinetic energy are: O1 (61%) and O10 (21%) in the A line at 763 cm⁻¹; O4 (54%) and O7 (22%) in the A line at 716 cm⁻¹; O11 (53%) and O9 (15%) in the A line at 768 cm⁻¹. An element's sites are numbered in the structure's order.", "With a least direct gap of only 2.41 eV in r²SCAN, the Raman strengths are rough, and in our test a gap of 1.2 eV gave ZnO the wrong strongest line. They grow fast as a gap narrows, so any error in the gap shows in them, and a laser of 2.33 eV that is near the real gap, or above it, gives other strengths, by resonance.", "Polar modes are given at their transverse frequencies, with only the Raman area that is scattered within about 15 cm⁻¹ of those. Their longitudinal and oblique waves scatter at other frequencies, up to 816 cm⁻¹, and are left out of the lines, the total and the shares."]}, "run_times": {"this_property": ["r²SCAN DFPT Γ-point phonons, permittivity and Born charges with their ground state (18 atoms, 60 k-points, further k-points of its own for the field's response): 2.2 min on 16 vCPUs (Intel Xeon).", "r²SCAN DFPT Raman tensors and χ⁽²⁾ with their ground state (18 atoms, 36 k-points, further k-points of its own for the field's response): 2.8 min on 16 vCPUs (Intel Xeon).", "Together these used 79 vCPU-minutes."]}}